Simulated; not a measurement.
{"formula": "Y2Pt5B", "space_group": "Cm", "property": "Bader charges", "method": {"name": "r²SCAN, with Bader's analysis of the density", "program": "our DFT code", "known_error": "In our tests on over 100 crystals, our DFT code's and VASP's mean charges of an element differed by 0.01 e in the median, and by about 0.3 e at most, in perchlorates, where our DFT code's match a calculation with all the electrons."}, "notes": ["Sites are numbered by element in the order of the structure's list, and are given only where an element's atoms differ by 0.05 e or more.", "A Bader charge is not an oxidation state: in a salt it's usually smaller, and in an alloy it also counts how the atoms share the space.", "Our own script averages the atoms' charges, and gives any maximum of the density on a bond between two like atoms of a non-metal or metalloid to those atoms.", "Electrons between the atoms, as in an electride, count as an atom's unless the density has a maximum there.", "The values leave out spin–orbit coupling."], "values": {"mean_charges_e": {"Y": 1.86, "Pt": -0.84, "B": 0.46}, "charges_of_unlike_sites_e": {"Pt1": -0.89, "Pt2": -0.85, "Pt3": -0.8}, "mean_basin_volumes_Å3": {"Y": 14.2, "Pt": 22.0, "B": 6.4}}, "structure": {"cell": {"a": 10.088, "b": 5.734, "c": 5.752, "beta": 119.43}, "sites": [["Y", "2a", 0, 0, 0], ["Y", "2a", 0.4994, 0, 0.4663], ["Pt", "2a", 0.0281, 0, 0.5284], ["Pt", "4b", 0.2454, 0.2439, 0.9698], ["Pt", "4b", 0.2569, 0.2467, 0.4926], ["B", "2a", 0.7901, 0, 0.2557]], "relaxed_in": "r²SCAN", "starting_structure": "a calculated one from the Alexandria database"}, "ground_state": {"method": "r²SCAN", "program": "our DFT code", "energy_above_hull_meV_per_atom": 65, "magnetic_order": "none"}, "run_times": {"this_property": ["Our DFT code, r²SCAN single point with Bader charges (8 atoms, 675 k-points): 31 s on 16 vCPUs (AMD EPYC)."]}}